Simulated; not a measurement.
{"formula": "CsGdS4", "space_group": "P4/nbm", "property": "altermagnetism and spin splitting", "method": {"name": "r²SCAN+rVV10", "program": "dft", "known_error": "Its classing of a given order agreed with a second analysis for all 137 antiferromagnets in our tests, so it is as sure as the calculated order and structure."}, "notes": ["In the calculated order, spins are opposed in all of the Gd–Gd pairs at 4.23 Å and in none at 5.98 Å. The real crystal's pattern can be another.", "The remaining notes are on the crystal's structure and ground state.", "The gap in r²SCAN+rVV10 is typically 20 to 30% too narrow, by our tests.", "r²SCAN+rVV10 can choose the wrong magnetic order, or give one to a crystal that really has none."], "values": {"is_altermagnet": false, "largest_spin_moment_within_a_sphere_μB": 6.99}, "structure": {"origin_choice": 2, "cell": {"a": 5.98, "c": 8.596}, "sites": [["Cs", "2a", 0.25, 0.25, 0], ["Gd", "2b", 0.25, 0.25, 0.5], ["S", "8m", 0.1256, 0.8744, 0.3103]], "relaxed_in": "r²SCAN+rVV10", "starting_structure": "a calculated one, made by putting other elements into a structure from the Materials Project or the Crystallography Open Database and relaxing it with the learned potential PET-OMat"}, "ground_state": {"method": "r²SCAN+rVV10", "program": "dft", "energy_above_hull_meV_per_atom": 6, "magnetic_order": "antiferromagnetic"}, "notes_on_the_results": {"notes": ["It isn't an altermagnet, since an inversion takes one spin's atoms to the other's, which makes the two spins' bands the same at every k-point. None of the orders that were searched is one."]}}